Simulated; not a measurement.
{"material": "amorphous SiO₂/largely crystalline HfO₂ with an oxide layer of 50% Ce and 50% Ge", "family": "dipole layers between amorphous silica and largely crystalline hafnia", "design": {"dopant": "Ge", "codopant": "Ce", "share": 50}, "added_cations_1e14_per_cm2": {"Ce": 3.63, "Ge": 3.63}, "method": "Learned potentials made this structure. NEP89 quenched the two films, and PET-MAD relaxed them, and then, with every mass set to 25 u, melted the middle of the stack at 5000 K, held it at 3200 K for 4.5 ps, cooled it to 1400 K in 9 ps and then to 100 K, and relaxed it. r²SCAN at 500 eV (PAW, Γ point, dipole correction) then relaxed it for up to 12 steps, towards 0.12 eV/Å. Atoms tagged 0 stayed where the potentials put them, and those tagged 2 moved as one body. The undoped stacks' and crystalline oxides' values were calculated beforehand in the DFT code, with the same PAW files. A threshold shift is the vacuum step of a blank, which is the same stack with a layer of HfO₂, less this stack's.", "check_against_measurements": "This method missed its check: for six elements, differences between mean shifts were 0.32 V off, where 0.25 was allowed and predicting no change gives 0.44. That supports a large change's direction, and not its size. The other quantities are unchecked. No measured shift was compared for Ce. No measured shift was compared for Ge.", "limits": "There is no silicon channel, gate metal or fixed charge, and the layer was put at the interface by hand. The potentials have no explicit long-range electrostatics. PET-MAD's energies favour large dipoles more than r²SCAN's do, so it probably exaggerates differences between layers. The slab's free faces can set its gap. The melt's height is fixed by an assumed volume for each oxide, which the added thickness mostly repeats.", "note": "This is one small glass. Its step scatters from glass to glass by 0.6 to 1.2 V, depending on the layer, so only the mean of many is a prediction. A state's shares are as the DFT code divides it among the atoms, and another division would give other shares.", "zero_of_the_shifts": "The blank only adds HfO₂ to HfO₂, which should shift nothing, yet its vacuum step lies 0.26 ± 0.05 V from that of the stack with no layer, for an unknown cause. So the zero of these shifts is unsure by about that much, and those from the blank were mostly more negative than the measured ones.", "threshold_shift_of_all_cells_V": {"mean": -0.392, "standard_error": 0.061, "cells": 122, "mean_from_the_stack_with_no_layer": -0.126}, "r2SCAN": {"vacuum_step_hafnia_less_silica_eV": -0.731, "slab_gap_eV": 0.879, "highest_filled_state_shares": {"O": 0.94, "Si": 0.0, "Hf": 0.05, "Ce": 0.0, "Ge": 0.01}, "lowest_empty_state_shares": {"O": 0.03, "Si": 0.0, "Hf": 0.0, "Ce": 0.97, "Ge": 0.0}, "threshold_shift_V": -0.762, "largest_force_left_eV_per_angstrom": 0.086, "dopants": {"Ce": {"effective_coordination_number": 4.72, "oxygen_bond_angstrom": 2.209, "share_of_its_oxygens_on_Si": 0.28, "share_of_its_oxygens_on_Hf": 0.61}, "Ge": {"effective_coordination_number": 3.94, "oxygen_bond_angstrom": 1.753, "share_of_its_oxygens_on_Si": 0.21, "share_of_its_oxygens_on_Hf": 0.43}}, "Si_O_Si_bridges": 42, "oxygens_on_one_Si": 12, "O_O_bonds": 0}, "HSE06_on_that_structure": {"vacuum_step_hafnia_less_silica_eV": -0.773, "slab_gap_eV": 2.416}, "structure_from_the_learned_potentials": {"cell_angstrom": [10.5, 10.5, 29.0], "elements": "O Si Si O O Si Si O O Si O O Si O O O O O Si O O O O O O O O O Si O O Si O O O Si Si O O O Si O O O Si O O Si O O Si Si Si O Si O O O O Si O O Si Si Si O Si Si O O O O Hf Hf O Hf Hf O O O Hf Hf O O O O O O O O O O Hf O O O Hf Hf Hf O O O O O O Hf O Hf O O O O O O O O O Hf Hf Hf O O O Hf O O O Hf O O Hf Hf Hf O O Hf O O Hf O O Hf O Hf Ce Ce O Ce Ge O O O O O Ge O O O O Ce Ge O O O O Ge O O", "tags": "100010111110100100110000101010101110111100001000010111000110101000100110121112112212122212122221121221112221121211222221211111121211212222111122111111111111111111111111", "positions_angstrom": [[10.174, 0.093, 9.827], [2.773, 7.508, 5.933], [5.548, 6.995, 6.737], [3.584, 1.217, 7.678], [2.96, 1.538, 10.146], [3.217, 6.475, 8.444], [0.179, 4.784, 10.303], [2.897, 3.182, 12.25], [4.776, 9.971, 9.439], [6.133, 9.841, 10.425], [8.372, 2.491, 9.002], [2.497, 7.604, 7.533], [3.773, 1.143, 17.765], [8.548, 8.969, 5.775], [0.393, 4.509, 6.512], [3.125, 4.821, 15.281], [6.854, 7.806, 7.249], [10.115, 5.268, 8.875], [4.15, 0.962, 9.169], [6.892, 8.404, 10.846], [9.142, 8.653, 8.346], [6.147, 5.694, 5.976], [2.276, 0.732, 5.546], [8.913, 0.657, 7.313], [1.357, 3.671, 10.188], [10.33, 0.14, 5.168], [3.283, 2.073, 19.038], [8.212, 4.478, 7.219], [9.546, 0.517, 11.279], [4.796, 1.503, 5.396], [9.35, 4.158, 10.989], [2.027, 4.667, 6.466], [2.96, 6.798, 9.996], [8.772, 9.806, 12.002], [5.399, 1.934, 9.546], [0.05, 9.358, 8.766], [5.478, 3.538, 9.428], [6.972, 8.603, 13.544], [5.57, 10.307, 11.865], [0.25, 0.822, 12.342], [6.69, 4.342, 6.676], [7.545, 0.778, 5.052], [4.416, 7.71, 5.781], [2.776, 3.269, 6.056], [9.254, 6.761, 14.02], [5.593, 3.934, 7.819], [2.401, 5.958, 5.498], [9.656, 5.201, 7.327], [9.346, 6.672, 6.717], [8.968, 7.33, 12.504], [8.824, 0.057, 5.78], [2.806, 3.095, 10.651], [1.606, 7.374, 10.696], [0.839, 8.256, 9.598], [1.202, 10.078, 5.873], [2.55, 5.073, 7.954], [4.798, 6.534, 8.098], [0.726, 6.07, 11.107], [4.041, 4.016, 10.031], [6.364, 1.635, 5.809], [6.767, 3.887, 10.398], [6.475, 1.238, 7.391], [8.218, 3.12, 10.496], [3.366, 1.736, 6.163], [7.773, 1.135, 8.375], [0.888, 9.844, 7.464], [7.851, 8.485, 12.196], [8.456, 7.984, 7.041], [6.737, 3.186, 5.564], [7.798, 4.281, 18.127], [7.335, 0.104, 9.568], [1.851, 8.677, 5.28], [4.597, 3.309, 19.891], [4.495, 2.161, 23.522], [0.842, 9.219, 17.533], [7.861, 3.142, 19.847], [9.776, 5.674, 18.682], [2.744, 1.013, 23.946], [5.892, 7.589, 19.4], [1.671, 6.54, 16.801], [2.742, 10.079, 22.419], [6.247, 10.077, 22.417], [4.898, 2.063, 17.03], [4.495, 3.414, 21.94], [9.711, 9.449, 20.182], [6.247, 8.704, 23.887], [9.745, 8.703, 23.898], [8.006, 8.666, 21.936], [4.617, 2.316, 14.199], [2.743, 6.265, 23.947], [2.983, 0.461, 13.276], [4.495, 0.69, 22.131], [9.742, 4.823, 22.423], [7.994, 5.942, 22.127], [6.246, 1.012, 23.945], [9.676, 5.451, 16.684], [6.217, 5.877, 18.502], [4.494, 7.412, 23.519], [2.716, 5.883, 18.549], [0.987, 8.666, 21.936], [7.997, 3.416, 21.938], [9.527, 2.136, 19.71], [6.196, 2.143, 19.722], [6.315, 4.708, 20.308], [0.994, 0.693, 22.13], [2.741, 4.825, 22.425], [4.493, 5.939, 22.132], [0.854, 2.881, 19.786], [9.615, 3.567, 14.988], [6.246, 3.454, 23.893], [1.049, 0.869, 19.12], [7.997, 0.693, 22.127], [0.159, 10.03, 14.741], [4.42, 6.645, 17.212], [0.994, 3.414, 21.943], [2.74, 8.705, 23.887], [6.244, 6.264, 23.946], [7.997, 2.16, 23.521], [6.244, 4.826, 22.422], [0.792, 8.041, 15.749], [4.496, 8.664, 21.936], [0.677, 6.921, 19.264], [8.529, 1.813, 11.439], [7.832, 8.726, 19.681], [7.079, 6.405, 16.727], [5.744, 4.494, 15.732], [2.277, 8.595, 14.616], [7.996, 7.412, 23.518], [6.3, 9.894, 20.352], [9.74, 3.452, 23.897], [1.416, 9.796, 13.185], [1.093, 8.862, 19.722], [0.991, 7.413, 23.52], [2.688, 4.55, 20.286], [9.741, 6.26, 23.948], [9.745, 10.074, 22.421], [9.744, 1.009, 23.948], [0.992, 5.94, 22.132], [4.502, 9.036, 19.769], [9.194, 7.945, 15.198], [4.494, 4.694, 18.487], [7.964, 4.557, 15.929], [2.744, 3.454, 23.898], [0.994, 2.159, 23.525], [1.032, 4.58, 15.702], [9.699, 1.537, 14.62], [3.055, 7.595, 19.417], [4.738, 9.162, 13.6], [2.956, 2.19, 13.678], [1.923, 8.351, 11.92], [4.988, 7.097, 14.531], [5.444, 9.847, 15.316], [2.718, 9.882, 20.393], [0.334, 6.388, 14.313], [0.941, 0.511, 17.436], [10.166, 1.377, 16.652], [7.761, 9.247, 17.744], [4.379, 10.228, 18.201], [8.25, 6.79, 19.234], [7.045, 8.443, 15.989], [5.572, 2.7, 15.582], [7.306, 2.526, 15.447], [2.507, 0.946, 16.74], [1.062, 4.198, 18.213], [8.128, 5.661, 14.291], [4.492, 5.86, 15.635], [1.494, 2.525, 14.557], [9.781, 4.517, 20.296]]}, "structure_after_r2SCAN": {"cell_angstrom": [10.5, 10.5, 29.0], "elements": "O Si Si O O Si Si O O Si O O Si O O O O O Si O O O O O O O O O Si O O Si O O O Si Si O O O Si O O O Si O O Si O O Si Si Si O Si O O O O Si O O Si Si Si O Si Si O O O O Hf Hf O Hf Hf O O O Hf Hf O O O O O O O O O O Hf O O O Hf Hf Hf O O O O O O Hf O Hf O O O O O O O O O Hf Hf Hf O O O Hf O O O Hf O O Hf Hf Hf O O Hf O O Hf O O Hf O Hf Ce Ce O Ce Ge O O O O O Ge O O O O Ce Ge O O O O Ge O O", "tags": "100010111110100100110000101010101110111100001000010111000110101000100110121112112212122212122221121221112221121211222221211111121211212222111122111111111111111111111111", "positions_angstrom": [[10.176, 0.104, 9.802], [2.773, 7.508, 5.933], [5.548, 6.995, 6.737], [3.584, 1.217, 7.678], [2.957, 1.522, 10.135], [3.217, 6.475, 8.444], [0.176, 4.772, 10.292], [2.802, 3.18, 12.21], [4.778, 9.965, 9.41], [6.134, 9.852, 10.391], [8.373, 2.492, 8.998], [2.497, 7.604, 7.533], [3.832, 0.896, 17.573], [8.548, 8.969, 5.775], [0.393, 4.509, 6.512], [3.078, 4.814, 15.122], [6.854, 7.806, 7.249], [10.115, 5.268, 8.875], [4.151, 0.96, 9.163], [6.86, 8.405, 10.818], [9.142, 8.653, 8.346], [6.147, 5.694, 5.976], [2.276, 0.732, 5.546], [8.913, 0.657, 7.313], [1.336, 3.65, 10.124], [10.33, 0.14, 5.168], [3.427, 1.812, 18.846], [8.212, 4.478, 7.219], [9.547, 0.522, 11.251], [4.796, 1.503, 5.396], [9.35, 4.151, 10.99], [2.027, 4.667, 6.466], [2.965, 6.799, 9.995], [8.767, 9.806, 11.956], [5.402, 1.929, 9.536], [0.05, 9.358, 8.766], [5.47, 3.534, 9.426], [6.96, 8.612, 13.493], [5.581, 10.354, 11.819], [0.251, 0.821, 12.308], [6.69, 4.342, 6.676], [7.545, 0.778, 5.052], [4.416, 7.71, 5.781], [2.776, 3.269, 6.056], [9.213, 6.746, 13.968], [5.593, 3.934, 7.819], [2.401, 5.958, 5.498], [9.656, 5.201, 7.327], [9.346, 6.672, 6.717], [8.953, 7.331, 12.449], [8.824, 0.057, 5.78], [2.778, 3.083, 10.611], [1.601, 7.358, 10.688], [0.826, 8.245, 9.597], [1.202, 10.078, 5.873], [2.55, 5.073, 7.954], [4.798, 6.534, 8.098], [0.736, 6.048, 11.105], [4.026, 3.997, 10.016], [6.364, 1.635, 5.809], [6.758, 3.885, 10.393], [6.475, 1.238, 7.391], [8.21, 3.123, 10.49], [3.366, 1.736, 6.163], [7.773, 1.135, 8.375], [0.888, 9.844, 7.464], [7.841, 8.488, 12.15], [8.456, 7.984, 7.041], [6.737, 3.186, 5.564], [7.734, 4.19, 18.018], [7.345, 0.098, 9.554], [1.851, 8.677, 5.28], [4.482, 3.132, 19.806], [4.328, 1.985, 23.444], [0.77, 9.196, 17.511], [7.733, 3.02, 19.759], [9.591, 5.551, 18.567], [2.577, 0.837, 23.868], [5.76, 7.456, 19.308], [1.608, 6.48, 16.716], [2.575, 9.903, 22.341], [6.08, 9.901, 22.339], [4.974, 1.766, 16.803], [4.327, 3.238, 21.862], [9.577, 9.318, 20.098], [6.08, 8.528, 23.809], [9.578, 8.528, 23.82], [7.838, 8.49, 21.857], [4.613, 2.335, 14.026], [2.575, 6.09, 23.869], [2.961, 0.428, 13.233], [4.328, 0.514, 22.053], [9.575, 4.648, 22.345], [7.827, 5.766, 22.049], [6.078, 0.836, 23.867], [9.581, 5.44, 16.565], [6.078, 5.743, 18.438], [4.327, 7.236, 23.441], [2.581, 5.719, 18.487], [0.819, 8.49, 21.857], [7.83, 3.24, 21.86], [9.361, 1.996, 19.668], [6.103, 2.007, 19.61], [6.166, 4.567, 20.214], [0.826, 0.517, 22.052], [2.574, 4.649, 22.347], [4.326, 5.763, 22.054], [0.653, 2.87, 19.729], [9.586, 3.558, 14.864], [6.079, 3.278, 23.815], [1.033, 1.024, 19.009], [7.83, 0.517, 22.049], [0.078, 10.014, 14.671], [4.324, 6.516, 17.174], [0.826, 3.239, 21.865], [2.573, 8.529, 23.809], [6.077, 6.088, 23.868], [7.83, 1.984, 23.443], [6.077, 4.65, 22.344], [0.733, 8.011, 15.739], [4.328, 8.488, 21.857], [0.525, 6.765, 19.136], [8.518, 1.806, 11.422], [7.681, 8.612, 19.611], [6.979, 6.297, 16.669], [5.675, 4.395, 15.692], [2.207, 8.579, 14.595], [7.829, 7.236, 23.44], [6.124, 9.744, 20.27], [9.573, 3.276, 23.819], [1.385, 9.768, 13.167], [0.939, 8.644, 19.69], [0.824, 7.237, 23.442], [2.503, 4.317, 20.182], [9.574, 6.084, 23.87], [9.578, 9.898, 22.343], [9.577, 0.833, 23.87], [0.825, 5.764, 22.054], [4.342, 8.872, 19.681], [9.149, 7.913, 15.154], [4.346, 4.539, 18.408], [7.899, 4.512, 15.831], [2.577, 3.279, 23.82], [0.826, 1.983, 23.447], [0.979, 4.554, 15.602], [9.667, 1.513, 14.551], [2.909, 7.383, 19.43], [4.725, 9.165, 13.51], [2.927, 2.167, 13.615], [1.932, 8.339, 11.906], [5.031, 7.084, 14.56], [5.412, 9.836, 15.194], [2.546, 9.731, 20.273], [0.286, 6.349, 14.246], [0.947, 0.492, 17.384], [10.174, 1.352, 16.563], [7.644, 9.112, 17.662], [4.32, 9.929, 18.003], [8.11, 6.682, 19.165], [6.941, 8.304, 15.916], [5.567, 2.605, 15.438], [7.302, 2.488, 15.272], [2.503, 0.771, 16.601], [0.92, 4.149, 18.081], [8.056, 5.67, 14.218], [4.449, 5.798, 15.574], [1.475, 2.478, 14.521], [9.625, 4.408, 20.205]]}, "run_times": ["melt and quench of 2 cells with the learned potential PET-MAD, 64 runs (168 atoms): 2,917 to 5,629 s each on 4 vCPUs (AMD EPYC, Intel Xeon).", "r²SCAN relaxation, 128 runs (168 atoms): 474 to 12,619 s each on 16 vCPUs (AMD EPYC, Intel Xeon).", "HSE06 single point, 4 runs (168 atoms): 518 to 1,249 s each on 16 vCPUs (AMD EPYC, Intel Xeon)."]}